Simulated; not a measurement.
{"formula": "Sc2ZrTiO", "space_group": "P4/mmm", "property": "Bader charges", "method": {"name": "r²SCAN, with Bader's analysis of the density", "program": "our DFT code", "known_error": "In our tests on over 100 crystals, our DFT code's and VASP's mean charges of an element differed by 0.01 e in the median, and by about 0.3 e at most, in perchlorates, where our DFT code's match a calculation with all the electrons."}, "notes": ["A Bader charge is not an oxidation state: in a salt it's usually smaller, and in an alloy it also counts how the atoms share the space.", "Our own script averages the atoms' charges, and gives any maximum of the density on a bond between two like atoms of a non-metal or metalloid to those atoms.", "Electrons between the atoms, as in an electride, count as an atom's unless the density has a maximum there.", "The remaining notes are on the crystal's structure and ground state.", "r²SCAN can give a metal moments that are too large, or that the real one lacks, and can choose the wrong order."], "values": {"mean_charges_e": {"Sc": 1.15, "Zr": 0.13, "Ti": -0.87, "O": -1.56}, "mean_basin_volumes_Å3": {"Sc": 13.6, "Zr": 23.4, "Ti": 26.4, "O": 11.3}}, "structure": {"cell": {"a": 4.366, "c": 4.632}, "sites": [["Sc", "2e", 0, 0.5, 0.5], ["Zr", "1a", 0, 0, 0], ["Ti", "1c", 0.5, 0.5, 0], ["O", "1b", 0, 0, 0.5]], "relaxed_in": "r²SCAN", "starting_structure": "a calculated one from the Alexandria database"}, "ground_state": {"method": "r²SCAN", "program": "our DFT code", "energy_above_hull_meV_per_atom": 73, "magnetic_order": "antiferromagnetic"}, "run_times": {"this_property": ["Our DFT code, r²SCAN single point with Bader charges (10 atoms, 486 k-points, spin-polarised): 48 s on 4 vCPUs (Intel Xeon)."]}}